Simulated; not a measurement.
{"formula": "Na2In2B2P4O16(OH)2", "space_group": "P2_1/c", "property": "orbital make-up of the electronic states", "method": {"name": "r²SCAN, with Löwdin's projections of the states", "program": "our DFT code", "known_error": "In our tests on 61 crystals, our DFT code and VASP agreed within 0.05 eV on a centre and 1 point on a share nine times in ten, but another choice of orbitals often changes a share by 10 to 60% of itself, and typically moves a centre by 0.1 eV, or by 0.3 for an early metal's d and 0.7 for a metal's p."}, "notes": ["Our DFT code projects the states on free atoms' orbitals, made orthogonal by Löwdin's method, and our own script averages over energy, so counts and shares are approximate.", "A shell's centre is the mean energy of the middle 80% of its filled states, over all its element's atoms, and its marks are the means around their 10% and 90% points. Its count includes its share of the bonds, so a formally empty shell has one too.", "What a shell has below the lowest energy that is counted, as in the 2s bands of N, O and F, is left out, so its count can be short.", "Energies are from the valence-band top, and states are counted down to −12 eV, or −17 for In 5s. A shell may have gaps between its marks, so its centre is a mean and needn't be a level. Weight in a distant band can pull a mark far out, and the centre too.", "The shares of the highest filled and the lowest empty state are means over any states that are degenerate with them. Those within 0.3 eV can differ, since a flatter band nearby can outweigh that state.", "These states are calculated without spin–orbit coupling, which would split In 5p.", "The remaining notes are on the crystal's structure and ground state.", "The gap in r²SCAN is typically 20 to 30% too narrow, by our tests."], "caution": "Some of these results are doubtful; see the notes after them.", "structure": {"cell": {"a": 5.183, "b": 16.823, "c": 8.98, "beta": 121.25}, "sites": [["Na", "4e", 0.0225, 0.1617, 0.1643], ["In", "4e", 0.4773, 0.6598, 0.7992], ["H", "4e", 0.2709, 0.4711, 0.0204], ["B", "4e", 0.3517, 0.5242, 0.2432], ["P", "4e", 0.233, 0.6689, 0.0781], ["P", "4e", 0.2609, 0.0873, 0.9325], ["O", "4e", 0.0164, 0.6358, 0.6198], ["O", "4e", 0.0586, 0.1993, 0.5794], ["O", "4e", 0.1486, 0.5862, 0.1248], ["O", "4e", 0.1777, 0.0132, 0.8116], ["O", "4e", 0.3436, 0.7199, 0.2406], ["O", "4e", 0.362, 0.0572, 0.1199], ["O", "4e", 0.4227, 0.0317, 0.6431], ["O", "4e", 0.4871, 0.6587, 0.0398], ["O", "4e", 0.4852, 0.6328, 0.5665]], "relaxed_in": "r²SCAN", "starting_structure": "a measured one from the Crystallography Open Database"}, "values": {"filled_shells": {"In 5s": {"electrons_per_atom": 0.5, "centre_eV": -5.96, "lower_mark_eV": -7.9, "upper_mark_eV": -2.5}, "In 5p": {"electrons_per_atom": 0.7, "centre_eV": -4.31, "lower_mark_eV": -6.6, "upper_mark_eV": -1.8}, "H 1s": {"electrons_per_atom": 0.3, "centre_eV": -6.23, "lower_mark_eV": -8.2, "upper_mark_eV": -3.7}, "B 2p": {"electrons_per_atom": 1.1, "centre_eV": -6.29, "lower_mark_eV": -8.7, "upper_mark_eV": -3.2}, "P 3p": {"electrons_per_atom": 1.1, "centre_eV": -4.96, "lower_mark_eV": -7.7, "upper_mark_eV": -2.3}, "O 2p": {"electrons_per_atom": 5.0, "centre_eV": -2.71, "lower_mark_eV": -6.9, "upper_mark_eV": -0.4}}, "shares_within_0.3_eV_of_the_valence_band_top_percent": {"O 2p": 98, "the rest": 2}, "shares_within_0.3_eV_of_the_conduction_band_bottom_percent": {"In 5s": 37, "O 2p": 10, "H 1s": 3, "In 5p": 1, "P 3p": 1, "B 2p": 1, "the rest": 48}, "shares_of_the_highest_filled_state_percent": {"O 2p": 98, "the rest": 2}, "shares_of_the_lowest_empty_state_percent": {"In 5s": 35, "O 2p": 8, "H 1s": 3, "P 3p": 1, "In 5p": 1, "the rest": 53}}, "ground_state": {"method": "r²SCAN", "program": "our DFT code", "energy_above_hull_meV_per_atom": 0, "magnetic_order": "none"}, "notes_on_the_results": {"notes": ["The rest of the states lies in shells that aren't named, such as most elements' outer s, or in no orbital, as between the atoms. At the conduction-band bottom it is so large that the named shells are a poor description. Most metals' empty p shells aren't projected on, so their neighbours' counts and shares take in part of that weight.", "The remaining notes are on the crystal's structure and ground state.", "Learned potentials relaxed some other structures of this formula and put them higher, and DFT didn't calculate them, so one may still be lower."]}, "run_times": {"this_property": ["Our DFT code, r²SCAN single point with density of states (60 atoms, 60 k-points, 352-point k-mesh for the density of states): 24 min on 16 vCPUs (Intel Xeon)."]}}